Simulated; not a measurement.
{"series": "A free film of monoclinic (P2₁/c) Hf0.5Zr0.5O2 with (111) faces, 8 layers of cations thick, at its crystal's own lattice, with both faces ended alike", "what_changes": "the ending", "about": "These values are gathered from the members' own records, and the series may have further members that aren't given here. A pair of members is compared in the methods that have both. The methods disagree on it if two put it in opposite orders, each by more than any stated margin, and it's otherwise too close to tell if one is within that margin. Signs are counted likewise. A percentage is null where the mean size is within the margin. Agreement between methods doesn't show that they're right.", "quantities": [{"quantity": "the film's gap, in eV", "methods_and_checks": [{"for": ["bare"], "about": "Single points, in VASP unless another code is named, on r²SCAN+rVV10 structures that the learned potential PET-MAD searched, at 0 K with static nuclei. One-shot HSE06 is HSE06's energy and levels on r²SCAN+rVV10's orbitals, without self-consistency. The crystals' ionisation energies in HSE06, one-shot or self-consistent, against 9 from photoemission on oxides and GaN: 7% off on average (our mark is 10%), and 3 are too large in size; the changes between them are 71% off (mark 50%), and 24 of 27 go the right way. This missed our marks. A search with twice the effort, from another seed, found a lower form, by over 0.02 J/m², in 0 of 40 bare films that keep their phase. The largest gain was 0.00 J/m², or 0% of their mean surface energy. The records give the forms so found, but a film with no such start may have missed as much. One-shot gaps are wider than self-consistent ones by 10% in TiO2, 32% in CeO2, and within 5% of them in our other compounds that had both."}, {"for": ["4 × (H2O taken up) on each face"], "about": "Single points, in VASP unless another code is named, on r²SCAN+rVV10 structures that the learned potential PET-MAD searched, at 0 K with static nuclei. One-shot HSE06 is HSE06's energy and levels on r²SCAN+rVV10's orbitals, without self-consistency. The crystals' ionisation energies in HSE06, one-shot or self-consistent, against 9 from photoemission on oxides and GaN: 7% off on average (our mark is 10%), and 3 are too large in size; the changes between them are 71% off (mark 50%), and 24 of 27 go the right way. This missed our marks. A search with twice the effort, from another seed, found a lower form, by over 0.02 J/m², in 3 of 34 films with an ending or moved ions that keep their phase. The largest gain was 0.09 J/m², or 8% of their mean surface energy. The records give the forms so found, but a film with no such start may have missed as much. With hydrogen on the faces, the levels depend on which of several nearly tied arrangements is lowest. In 33 of our first 94 watered films with several forms, those within 0.1 eV of each other differed by over 0.5 eV in the vacuum's step, and by up to 1.9 eV, or 30% of an ionisation energy. One-shot gaps are wider than self-consistent ones by 10% in TiO2, 32% in CeO2, and within 5% of them in our other compounds that had both."}, {"for": ["4 × (O replaced by 2 F) on each face"], "about": "Single points, in VASP unless another code is named, on r²SCAN+rVV10 structures that the learned potential PET-MAD searched, at 0 K with static nuclei. One-shot HSE06 is HSE06's energy and levels on r²SCAN+rVV10's orbitals, without self-consistency. The crystals' ionisation energies in HSE06, one-shot or self-consistent, against 9 from photoemission on oxides and GaN: 7% off on average (our mark is 10%), and 3 are too large in size; the changes between them are 71% off (mark 50%), and 24 of 27 go the right way. This missed our marks. A search with twice the effort, from another seed, found a lower form, by over 0.02 J/m², in 3 of 34 films with an ending or moved ions that keep their phase. The largest gain was 0.09 J/m², or 8% of their mean surface energy. The records give the forms so found, but a film with no such start may have missed as much. One-shot gaps are wider than self-consistent ones by 10% in TiO2, 32% in CeO2, and within 5% of them in our other compounds that had both."}], "members": [{"member": "bare", "r²SCAN+rVV10": 4.16, "one-shot HSE06": 5.36}, {"member": "4 × (H2O taken up) on each face", "r²SCAN+rVV10": 4.32, "one-shot HSE06": 5.5}, {"member": "4 × (O replaced by 2 F) on each face", "note": "It was cut through a plane of cations, which left at least one face grooved or stepped, with its outer plane only partly filled. Its layers here are equal groups of cations in order of their heights as cut, and one may span two planes. It lies on another cut of the crystal than the one that breaks the fewest bonds, on which it ended higher or left its phase. Like films may lie on either cut, and a difference between them can be mainly due to that. The bare film that its change counts from lies on another cut of the crystal, so that change includes rearranging the film from one cut to the other. Its cut leaves two unlike faces.", "r²SCAN+rVV10": 4.29, "one-shot HSE06": 5.48}], "agreement": {"margin": 0.05, "one-shot HSE06 against r²SCAN+rVV10": {"on_each_member's_sign": {"agree": 3, "disagree": 0}, "on_each_pair's_order": {"agree": 2, "disagree": 0, "too_close_to_tell": 1}, "mean_difference": 1.19, "mean_absolute_difference_as_percent_of_the_mean_size": 28.0, "mean_absolute_difference_in_changes_between_members_as_percent_of_their_mean_size": 12.5}}}, {"quantity": "the crystal's ionisation energy through the film's faces, as their mean, in eV", "methods_and_checks": [{"for": ["bare"], "about": "Single points, in VASP unless another code is named, on r²SCAN+rVV10 structures that the learned potential PET-MAD searched, at 0 K with static nuclei. One-shot HSE06 is HSE06's energy and levels on r²SCAN+rVV10's orbitals, without self-consistency. The crystals' ionisation energies in HSE06, one-shot or self-consistent, against 9 from photoemission on oxides and GaN: 7% off on average (our mark is 10%), and 3 are too large in size; the changes between them are 71% off (mark 50%), and 24 of 27 go the right way. This missed our marks. A search with twice the effort, from another seed, found a lower form, by over 0.02 J/m², in 0 of 40 bare films that keep their phase. The largest gain was 0.00 J/m², or 0% of their mean surface energy. The records give the forms so found, but a film with no such start may have missed as much. One-shot gaps are wider than self-consistent ones by 10% in TiO2, 32% in CeO2, and within 5% of them in our other compounds that had both."}, {"for": ["4 × (H2O taken up) on each face"], "about": "Single points, in VASP unless another code is named, on r²SCAN+rVV10 structures that the learned potential PET-MAD searched, at 0 K with static nuclei. One-shot HSE06 is HSE06's energy and levels on r²SCAN+rVV10's orbitals, without self-consistency. The crystals' ionisation energies in HSE06, one-shot or self-consistent, against 9 from photoemission on oxides and GaN: 7% off on average (our mark is 10%), and 3 are too large in size; the changes between them are 71% off (mark 50%), and 24 of 27 go the right way. This missed our marks. A search with twice the effort, from another seed, found a lower form, by over 0.02 J/m², in 3 of 34 films with an ending or moved ions that keep their phase. The largest gain was 0.09 J/m², or 8% of their mean surface energy. The records give the forms so found, but a film with no such start may have missed as much. With hydrogen on the faces, the levels depend on which of several nearly tied arrangements is lowest. In 33 of our first 94 watered films with several forms, those within 0.1 eV of each other differed by over 0.5 eV in the vacuum's step, and by up to 1.9 eV, or 30% of an ionisation energy. One-shot gaps are wider than self-consistent ones by 10% in TiO2, 32% in CeO2, and within 5% of them in our other compounds that had both."}, {"for": ["4 × (O replaced by 2 F) on each face"], "about": "Single points, in VASP unless another code is named, on r²SCAN+rVV10 structures that the learned potential PET-MAD searched, at 0 K with static nuclei. One-shot HSE06 is HSE06's energy and levels on r²SCAN+rVV10's orbitals, without self-consistency. The crystals' ionisation energies in HSE06, one-shot or self-consistent, against 9 from photoemission on oxides and GaN: 7% off on average (our mark is 10%), and 3 are too large in size; the changes between them are 71% off (mark 50%), and 24 of 27 go the right way. This missed our marks. A search with twice the effort, from another seed, found a lower form, by over 0.02 J/m², in 3 of 34 films with an ending or moved ions that keep their phase. The largest gain was 0.09 J/m², or 8% of their mean surface energy. The records give the forms so found, but a film with no such start may have missed as much. One-shot gaps are wider than self-consistent ones by 10% in TiO2, 32% in CeO2, and within 5% of them in our other compounds that had both."}], "members": [{"member": "bare", "r²SCAN+rVV10": 7.31, "one-shot HSE06": 8.04}, {"member": "4 × (H2O taken up) on each face", "r²SCAN+rVV10": 6.37, "one-shot HSE06": 7.1}, {"member": "4 × (O replaced by 2 F) on each face", "note": "It was cut through a plane of cations, which left at least one face grooved or stepped, with its outer plane only partly filled. Its layers here are equal groups of cations in order of their heights as cut, and one may span two planes. It lies on another cut of the crystal than the one that breaks the fewest bonds, on which it ended higher or left its phase. Like films may lie on either cut, and a difference between them can be mainly due to that. The bare film that its change counts from lies on another cut of the crystal, so that change includes rearranging the film from one cut to the other. Its cut leaves two unlike faces.", "r²SCAN+rVV10": 9.03, "one-shot HSE06": 9.76}], "agreement": {"margin": 0.05, "one-shot HSE06 against r²SCAN+rVV10": {"on_each_member's_sign": {"agree": 3, "disagree": 0}, "on_each_pair's_order": {"agree": 3, "disagree": 0}, "mean_difference": 0.73, "mean_absolute_difference_as_percent_of_the_mean_size": 9.6, "mean_absolute_difference_in_changes_between_members_as_percent_of_their_mean_size": 0.0}}}, {"quantity": "the mean surface stress, in N/m", "methods_and_checks": [{"for": ["bare"], "about": "Single points, in VASP unless another code is named, on r²SCAN+rVV10 structures that the learned potential PET-MAD searched, at 0 K with static nuclei. One-shot HSE06 is HSE06's energy and levels on r²SCAN+rVV10's orbitals, without self-consistency. It hasn't been checked against measurements. A search with twice the effort, from another seed, found a lower form, by over 0.02 J/m², in 0 of 40 bare films that keep their phase. The largest gain was 0.00 J/m², or 0% of their mean surface energy. The records give the forms so found, but a film with no such start may have missed as much."}, {"for": ["4 × (H2O taken up) on each face", "4 × (O replaced by 2 F) on each face"], "about": "Single points, in VASP unless another code is named, on r²SCAN+rVV10 structures that the learned potential PET-MAD searched, at 0 K with static nuclei. One-shot HSE06 is HSE06's energy and levels on r²SCAN+rVV10's orbitals, without self-consistency. It hasn't been checked against measurements. A search with twice the effort, from another seed, found a lower form, by over 0.02 J/m², in 3 of 34 films with an ending or moved ions that keep their phase. The largest gain was 0.09 J/m², or 8% of their mean surface energy. The records give the forms so found, but a film with no such start may have missed as much."}], "members": [{"member": "bare", "r²SCAN+rVV10": 3.32}, {"member": "4 × (H2O taken up) on each face", "r²SCAN+rVV10": 0.34}, {"member": "4 × (O replaced by 2 F) on each face", "note": "It was cut through a plane of cations, which left at least one face grooved or stepped, with its outer plane only partly filled. Its layers here are equal groups of cations in order of their heights as cut, and one may span two planes. It lies on another cut of the crystal than the one that breaks the fewest bonds, on which it ended higher or left its phase. Like films may lie on either cut, and a difference between them can be mainly due to that. The bare film that its change counts from lies on another cut of the crystal, so that change includes rearranging the film from one cut to the other. Its cut leaves two unlike faces.", "r²SCAN+rVV10": 1.4}]}]}